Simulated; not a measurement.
{"formula": "Ba2MgSeO6", "space_group": "Fm-3m", "property": "band gap under pressure", "method": {"name": "r²SCAN, from cells of slightly less and more volume with the shape and atoms relaxed, at 0 K", "program": "dft", "known_error": "In our tests of r²SCAN on nine mostly stiff crystals without moments, the gap's dE/d ln V was on average 1.0 eV from the measured one and its dE/dP 7 meV per GPa, though a soft crystal's error per GPa can be many times that."}, "notes": ["The remaining notes are on the crystal's structure and ground state.", "The gap in r²SCAN is typically 20 to 30% too narrow, by our tests."], "structure": {"cell": {"a": 7.967}, "sites": [["Ba", "8c", 0.25, 0.25, 0.25], ["Mg", "4a", 0, 0, 0], ["Se", "4b", 0.5, 0.5, 0.5], ["O", "24e", 0.2701, 0, 0]], "relaxed_in": "r²SCAN", "starting_structure": "a calculated one from the Alexandria database"}, "values": {"gap_slope_with_pressure_meV_per_GPa": 46.1, "gap_slope_with_log_volume_eV": -6.02, "least_direct_gap_slope_with_log_volume_eV": -6.02, "hydrostatic_bulk_modulus_GPa": 131}, "ground_state": {"method": "r²SCAN", "program": "dft", "energy_above_hull_meV_per_atom": 36, "band_gap_eV": 1.53, "magnetic_order": "none"}, "notes_on_the_results": {"notes": ["With 2% less and more volume (steps of 0.02 in ln V), and the shape and atoms relaxed, the pressure changes by +2.73 and −2.49 GPa, which is a bulk modulus of 131 GPa.", "The r²SCAN gap changes by +122 meV when squeezed and by −118 meV when stretched, so dE/d ln V is −6.02 eV and dE/dP is 46.1 meV per GPa.", "The gap stays direct, so the least direct gap has nearly the same slope."]}, "run_times": {"this_property": ["r²SCAN relaxation in a fixed cell, 3 runs (10 atoms, 7×7×7 k-mesh): from 12 s (1 step) to 17 s (3 steps) on 4 vCPUs (AMD EPYC), summing to 46 s.", "r²SCAN single point with band energies, 3 runs (10 atoms, 4×4×4 k-mesh): from 6 s to 8 s (both of those: bands at 22 k-points) on 4 vCPUs (AMD EPYC), summing to 21 s.", "Together these used 4.5 vCPU-minutes."]}}